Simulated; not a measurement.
{"formula": "Cs3Dy3PaS8", "space_group": "R-3m", "property": "magnetic ground state among collinear orders", "method": {"name": "r²SCAN+rVV10", "program": "our DFT code", "known_error": "On compounds of Ce, Yb and the actinides in our tests, it told rightly whether a magnet has a net moment or is an antiferromagnet in 29 of 41, and gave moments to 30 of 43 that have no magnetic order. Its competing phases and elements may have used any of our builds. Put on one zero, their energies agreed within 0.13 meV per atom in nine of ten, but about one magnetic run in fifty ended in another state."}, "notes": ["The moments are spins alone, and a site's is that within a sphere whose radius is about 0.4 of its atom's shortest bond.", "The values with spin–orbit coupling rest on a further run, with no atom moved and the spins started along c. All the others leave it out. That run, and the one without it on the same k-points, are VASP's in r²SCAN, since our DFT code can't add it with our PAW files that hold 4f electrons in the core. VASP's hold them there too.", "Few compounds of Pa have been made, so a missing competing phase is likelier than usual.", "Dy is calculated as trivalent, with its 4f electrons held in the core, so their moment and levels are left out. Its PAW file is pslibrary's, regenerated with an added f projector that was set by agreement with VASP.", "A partly filled 5f shell has several states in r²SCAN, and a calculation can end in one that is up to 0.1 eV per atom above the lowest, with another gap and another ranking of the magnetic orders.", "The moments on protactinium are the spins alone, without the orbital moment, which opposes the spin and is usually as large or larger. The real moments on protactinium, and their order, may be quite different, or they may vanish.", "r²SCAN puts the filled 5f levels of protactinium too high and the empty ones too low, so the real gap may be much wider than r²SCAN's.", "The ground state's values with spin–orbit coupling are our DFT code's without it, plus the changes that VASP finds in r²SCAN, since our DFT code can't add it with our PAW files that hold 4f electrons in the core.", "The nearest spins form triangles, whose three spins can't all be opposed. So a non-collinear order, which this search leaves out, may be lower."], "caution": "Some of these results are doubtful; see the notes after them.", "structure": {"cell": {"a": 8.064, "c": 24.381}, "sites": [["Cs", "9d", 0.5, 0, 0.5], ["Dy", "9e", 0.5, 0, 0], ["Pa", "3a", 0, 0, 0], ["S", "6c", 0, 0, 0.2733], ["S", "18h", 0.1661, 0.8339, 0.0601]], "relaxed_in": "r²SCAN+rVV10", "starting_structure": "a calculated one from the Alexandria database"}, "values": {"magnetic_order_without_4f_moments": "antiferromagnetic", "kind_of_order_is_decided_in_this_method": false, "net_moment_without_4f_moments_μB_per_formula_unit": 0.0, "site_moments_without_4f_moments_μB": {"Pa": [0.91, -0.91]}, "with_spin_orbit": {"sizes_of_spin_moments_without_4f_moments_μB": {"Pa": 0.88}}, "without_it_on_the_same_k_points": {"sizes_of_spin_moments_without_4f_moments_μB": {"Pa": 0.92}}, "list_of_orders": [{"order": "the ground state's order (spins opposed in 2/3 of the Pa–Pa pairs at 8.06 Å and 2/3 at 9.37 Å)", "energy_meV_per_magnetic_atom": -0.4}, {"order": "spins opposed in 2/3 of the Pa–Pa pairs at 8.06 Å and 1/3 at 9.37 Å", "energy_meV_per_magnetic_atom": -0.3}, {"order": "spins opposed in none of the Pa–Pa pairs at 8.06 Å and all at 9.37 Å", "energy_meV_per_magnetic_atom": -0.1}, {"order": "parallel spins", "energy_meV_per_magnetic_atom": 0}]}, "ground_state": {"method": "r²SCAN+rVV10", "program": "our DFT code", "energy_above_hull_meV_per_atom": 2}, "notes_on_the_results": {"notes": ["By their coarse meshes of k-points, the list's energies can be several meV off.", "The magnetic order is undecided, since the lowest states are too close to rank with confidence. One of them has a net moment of 1.0 μB per formula unit, and the values are for another. Spins are opposed in 2/3 of the Pa–Pa pairs at 8.06 Å and in 2/3 at 9.37 Å. The spins form alternating (012) layers, 6.1 Å apart. With its spins parallel, the net moment is 1.00 μB per formula unit, which counts the spin outside the spheres too. The spins lie 8.1 Å or more apart and hardly couple, so they would be paramagnetic at all but the lowest temperatures.", "This is the lowest state found from five collinear starts. The list's distances and energies, per Pa, are from rougher runs with fewer k-points, on the structure relaxed from parallel spins. With the full k-points, and relaxed only where that promised a gain, this state lies 0.3 meV per Pa below parallel spins. Relaxing this order promised next to no gain, so its structure is the one to which the parallel start relaxed. The gap depends on the order: in r²SCAN+rVV10 and on the same k-points, another state, with a net moment of 1.0 μB per formula unit, has a gap that is 0.06 eV narrower. The list leaves out the state without moments, which lies at +460.", "The ground state's band edges weren't searched for again with spin–orbit coupling, so its gap with that may be too wide."]}}